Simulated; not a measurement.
{"formula": "AsP3", "space_group": "Cm", "property": "Bader charges", "method": {"name": "r²SCAN+rVV10, with Bader's analysis of the density", "program": "our DFT code", "known_error": "In our tests on over 100 crystals, our DFT code's and VASP's mean charges of an element differed by 0.01 e in the median, and by about 0.3 e at most, in perchlorates, where our DFT code's match a calculation with all the electrons."}, "notes": ["Sites are numbered by element in the order of the structure's list, and are given only where an element's atoms differ by 0.05 e or more.", "A Bader charge is not an oxidation state: in a salt it's usually smaller, and in an alloy it also counts how the atoms share the space.", "Our own script averages the atoms' charges, and gives any maximum of the density on a bond between two like atoms of a non-metal or metalloid to those atoms."], "caution": "The crystal's structure or ground state is in some doubt; see the notes after the results.", "values": {"mean_charges_e": {"As": 0.22, "P": -0.07}, "charges_of_unlike_sites_e": {"P1": -0.07, "P2": -0.15, "P3": -0.01}, "mean_basin_volumes_Å3": {"As": 21.1, "P": 20.5}}, "structure": {"cell": {"a": 10.798, "b": 3.388, "c": 4.524, "beta": 91.86}, "sites": [["As", "2a", 0, 0, 0], ["P", "2a", 0.209, 0, 0.1915], ["P", "2a", 0.5108, 0, 0.6492], ["P", "2a", 0.708, 0, 0.5155]], "relaxed_in": "r²SCAN+rVV10", "starting_structure": "a calculated one from the Alexandria database"}, "ground_state": {"method": "r²SCAN+rVV10", "program": "our DFT code", "energy_above_hull_meV_per_atom": 29, "magnetic_order": "none"}, "notes_on_the_results": {"notes": ["The remaining notes are on the crystal's structure and ground state.", "In r²SCAN+rVV10, a gap as narrow as this crystal's is often half the real one, or less."]}, "run_times": {"this_property": ["Our DFT code, r²SCAN+rVV10 single point with Bader charges (4 atoms, 480 k-points): 17 s on 4 vCPUs (AMD EPYC)."]}}